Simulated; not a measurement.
{"formula": "Ta3Se4S2", "space_group": "P3m1", "property": "electric field gradients and quadrupole couplings", "method": {"name": "r²SCAN+rVV10", "program": "dft", "known_error": "In our tests on 74 crystals, none a known magnet or with a U, 83 quadrupole couplings lay typically 10% from the measured ones, but small ones can be far off, and in four salts with nearly degenerate d orbitals Fe's Mössbauer splittings were mostly 1.6 to 3 times too large."}, "notes": ["The gradients are for atoms at rest. Vzz is the tensor's principal value of largest size. A coupling is the size of eQVzz/h, for the isotope's tabulated quadrupole moment Q (Stone, IAEA, INDC(NDS)-0833, 2021). A site's number counts its element's sites in the structure's order.", "Spin–orbit coupling is left out, which can move the gradients at and beside Ta. In our tests it moved some heavy elements' by next to nothing, and Bi's in Bi₂Se₃ by over half.", "The gradients are those of the magnetic state, whose order, uneven filling of the orbitals or slight distortion can give a site a gradient or an asymmetry that the structure's symmetry forbids. Where it makes a site's atoms differ, the largest is given. An NQR line leaves out the hyperfine field of that order, which would split it.", "The remaining notes are on the crystal's structure and ground state.", "The magnetic orders were compared without spin–orbit coupling, which is strong on Ta, and can change which is lowest.", "r²SCAN+rVV10 can give a metal moments that are too large, or that the real one lacks, and can choose the wrong order."], "caution": "The crystal's structure or ground state is in some doubt; see the notes after the results.", "structure": {"cell": {"a": 3.409, "c": 19.702}, "sites": [["Ta", "1a", 0, 0, 0], ["Ta", "1a", 0, 0, 0.3467], ["Ta", "1b", "1/3", "2/3", 0.6676], ["Se", "1a", 0, 0, 0.5823], ["Se", "1a", 0, 0, 0.753], ["Se", "1b", "1/3", "2/3", 0.0853], ["Se", "1b", "1/3", "2/3", 0.9146], ["S", "1b", "1/3", "2/3", 0.269], ["S", "1b", "1/3", "2/3", 0.4245]], "relaxed_in": "r²SCAN+rVV10", "starting_structure": "a calculated one from the Alexandria database"}, "values": {"sites": {"Ta1": {"Vzz_1e21_V_per_m2": -18.0, "asymmetry": 0.0, "isotope": "181Ta", "quadrupole_coupling_size_MHz": 1381, "highest_NQR_line_MHz": 296}, "Ta2": {"Vzz_1e21_V_per_m2": -14.9, "asymmetry": 0.0, "isotope": "181Ta", "quadrupole_coupling_size_MHz": 1141, "highest_NQR_line_MHz": 244}, "Ta3": {"Vzz_1e21_V_per_m2": -18.2, "asymmetry": 0.0, "isotope": "181Ta", "quadrupole_coupling_size_MHz": 1398, "highest_NQR_line_MHz": 299}, "Se1": {"Vzz_1e21_V_per_m2": -5.05, "asymmetry": 0.0}, "Se2": {"Vzz_1e21_V_per_m2": -4.93, "asymmetry": 0.0}, "Se3": {"Vzz_1e21_V_per_m2": -5.25, "asymmetry": 0.0}, "Se4": {"Vzz_1e21_V_per_m2": -4.94, "asymmetry": 0.0}, "S1": {"Vzz_1e21_V_per_m2": -4.33, "asymmetry": 0.0, "Vzz_axis": "along c", "isotope": "33S", "quadrupole_coupling_size_MHz": 7.27, "highest_NQR_line_MHz": 3.63}, "S2": {"Vzz_1e21_V_per_m2": -4.28, "asymmetry": 0.0, "Vzz_axis": "along c", "isotope": "33S", "quadrupole_coupling_size_MHz": 7.19, "highest_NQR_line_MHz": 3.59}}}, "ground_state": {"method": "r²SCAN+rVV10", "program": "dft", "energy_above_hull_meV_per_atom": 21, "magnetic_order": "ferromagnetic", "kind_of_order_is_decided_in_this_method": false}, "notes_on_the_results": {"notes": ["By Löwdin's projections, S1's p orbital along the axis of Vzz holds 1.57 electrons, and the two across it 1.46 each on average; S2's p orbital along the axis of Vzz holds 1.57 electrons, and the two across it 1.46 each on average. These counts move charge from anions to cations, so they compare only between sites with like neighbours, and to about 0.03 electron. In our tests an imbalance of under 0.2 electron followed the gradient poorly.", "At Ta1, Ta2, Ta3, Se1, Se2, Se3 and Se4, a coarser mesh of k-points may change the gradient by up to a quarter, or by 0.04 × 10²¹ V/m² where it is small.", "The remaining notes are on the crystal's structure and ground state.", "The magnetic order is undecided, since the lowest states are too close to rank with confidence."]}, "run_times": {"this_property": ["r²SCAN+rVV10 single point with electric field gradients, 2 runs (9 atoms, spin-polarised): 1.8 min (1,444 k-points) and 1.9 min (2,304 k-points) on 16 vCPUs (AMD EPYC).", "r²SCAN+rVV10 single point (9 atoms, 450 k-points, spin-polarised): 77 s on 16 vCPUs (AMD EPYC).", "Together these used 79 vCPU-minutes."]}}